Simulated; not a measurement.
{"what": "the Si 2p and O 1s XPS lines at a defect", "defect": "a dangling bond on Si, backed by two Si and one O", "place": "1.3 Å into the Si from interface 1, Si(001) under SiO₂", "stack": "SiO₂ on Si(001)", "series": ["XPS lines: the dangling bonds of one stack, in a stack of SiO₂ on Si(001)"], "model": "The clean cell has 258 atoms and is 12.2 × 12.2 Å in the plane. It repeats 18 Å of Si and 12 Å of amorphous SiO₂, with no vacuum. In the plane the Si has r²SCAN's lattice constant (a = 5.444 Å). The film is one small, fully bonded network of about 2.3 g/cm³, which stands in for the glass. The channel's atoms with one, two and three bonds to O number 2, 6 and 2 at interface 1, and 4, 5 and 2 at interface 2. The cell is one of 48 networks that were annealed by switching bonds under a model of springs, with six H atoms on chosen sorts of site. The learned potential PET-MAD relaxed the lowest, and r²SCAN chose among eight for a low energy, a clean gap, a small field in the channel and a usual density. The cell was aged until 47 anneals and pushes with PET-MAD proposed nothing that r²SCAN put 0.01 eV lower. r²SCAN then relaxed its atoms and its period. A real interface has many local structures, and this is only one.", "method": "XPS binding energies by ΔSCF in VASP 6.6.1, with plane waves to 420 eV and PAW potentials, in the screened hybrid HSE06, the meta-GGA r²SCAN and the GGA PBEsol, each self-consistent. A binding energy is the total energy with one core electron taken from one atom, less the ground state's, with the atoms held. The valence electrons relax about the hole. The hole is spherical and has no spin, and the other core electrons are frozen, so there are no multiplets, spin–orbit splittings, satellites or widths. The structures were relaxed beforehand in our DFT code's HSE06. The runs have the one k-point (¼, ¼, ¼). The electron leaves the cell, and the hole's periodic images are removed by this study's own solution of Komsa and Pasquarello's model, with the layers' calculated optical permittivities. That leaves a lone hole at its nearest interface, with the thick layer on each side going on for ever, and with any layer of under 8.5 Å between them as it is. No layer has free carriers. The defect has the lowest form that a search found near its site, from starts that were built by rule or proposed by learned potentials. It's named as it was built, and its bonds show what it became. Only a few of the added and near atoms have a hole. Most near ones were picked for a bond to an added atom or for the largest change of their potential in our DFT code, so they aren't typical. Each charge has the spin that a search for lower electronic states found in our DFT code, and keeps it with the hole. Of the charges that stayed at the defect, those given are up to three that HSE06 has lowest as the Fermi level crosses the gap of Si, with the one at its top, and the neutral one of a bare O vacancy. None under −4 was tried, and those over +4 only for some impurities and added protons. The defect's own images are removed by that model too, with static permittivities, and its cell is lined up with the clean stack at the far atoms. The PAW files are H, O and Si_GW. VASP's warning from BRMIX comes once, as a charged cell's run starts from neutral atoms' densities, and is harmless there. Where mixing didn't settle, a run went on by direct minimisation, and any error from FEXCP is that first try's.", "known_errors": "Against measurements, this study's HSE06 values (r²SCAN's at metals) were off on average by 0.32 eV (28.4%) in 55 shifts of atoms at interfaces or defects (with the right sign in 50 of the 51 of 0.3 eV or more), 0.33 eV (12.1%) in 16 shifts between layers (with the right sign in 16 of the 16 of 0.3 eV or more) and 0.42 eV (42% of a typical shift of 1 eV) in 38 lines counted from another element's or from a metal's Fermi level. Our marks are 25% with nine right signs in ten for each of the first two groups, and 0.5 eV for the third. By those, the first misses. Without GeO₂'s values, whose miss led us to change Ge's PAW file, the first group was 0.29 eV (26.6%) off, and the first misses. 49 more measured values have no calculated one. A measured peak's assignment to a bonding is itself often inferred, and some were measured on another shell, as Ga's and Ge's 3d. Of the shifts in the first two groups, Si's 36 were 0.20 eV (10.8%) off; O's 12 were 0.50 eV (32.1%) off. As a test of the frozen core, HSE06's shifts between gas molecules were set against all-electron ΔSCF in PySCF: Si 2p was, on average over 5 shifts, 0.26 eV (12%) too large; O 1s was, on average over 15 shifts, 0.02 eV (1%) off. In r²SCAN, a cell of twice the area moved six shifts in three clean stacks by up to 0.04 eV (4% of a shift of 1 eV), and a 4 × 4 mesh of k-points by up to 0.01. A shift between two layers includes this model's interface dipole. Its error can only be judged from the band offsets, which have the functional's own error too. In our DFT code's HSE06 its barrier for holes from Si into amorphous SiO₂, as a mean over its interfaces, is 0.74 eV (17%) under the median of 4 laboratories' measurements. Over this study's defects the size checks average 0.02, 0.03 and 0.07 eV at charges 0, ±1 and ±2 (about 9, 3 and 6% of the initial-state changes), though far-reaching forms have none. At ±3 and ±4, where few have one, the correction for the defect's images averages 0.4 eV (25%). No higher charge has one, so those are the least sure. ", "notes": ["An unpaired electron splits the lines of the atoms that it lies on, and the values are of the mean.", "No value is given where it wasn't run, as r²SCAN's hole had drawn electrons into an empty level. That is so in HSE06 for Si128 in charge +1 and Si128 in charge 0.", "No value is given where the hole pulls an empty level under the filled ones, and draws electrons into it, which sudden photoemission need not do. That is so in r²SCAN and PBEsol for Si128 in charge +1, O181 in charge +1 and Si128 in charge 0."], "conventions": "A shift is positive where the binding energy is higher, and counts from a layer's mean line in the clean stack: Si 2p from that of the Si and O 1s from that of the amorphous SiO₂. A mean line is that of the layer's regular inner atoms, with their mean initial state and the mean screening of up to three of them. A shift's initial-state part is that of the core's Kohn–Sham level in the ground state, and its final-state part is the rest, which comes from how the hole is screened. Each binding energy is calculated as a difference from the same line in a gas, and put on an absolute scale by the measured Si 2p at 107.3 eV in SiH₄ (as given in Ozaki, arXiv:1607.05544, 2016) and O 1s at 539.9 eV in H₂O (as given in Huang, J. Chem. Theory Comput., 20, 7990, 2024). A shift uses no measured value. The valence edge of Si is its bulk's, at the layer's middle in the clean stack, in each functional's own bands, and a crystal's includes spin–orbit coupling. Its distance from this cell's last filled level is our DFT code's, with r²SCAN's for PBEsol. A measurement from the Fermi level is higher by that level's height over the edge. An IAO charge is an atom's charge in our DFT code's intrinsic atomic orbitals, in HSE06, without the hole. Atoms keep their numbers in the clean stack. A depth counts from the plane that divides two layers, which an interface's own atoms can lie on either side of. Both interfaces are Si(001) under SiO₂. Added atoms follow the last. A change is an atom's binding energy with the defect, less its own in the clean stack. Places in Å count from the defect's centre, with z across the layers. A size check is what a cell of twice the area, relaxed again, would add to a line's initial-state part, going by the potential at that atom in our DFT code's HSE06. The values don't include it.", "mean_lines_of_the_clean_stack": [{"line": "Si 2p", "layer": "Si", "inner_atoms": 90, "of_which_a_hole_counts_in_the_mean": 1, "shift_eV": "the zero", "Si 2p binding energy from the valence edge of Si, eV": {"HSE06": 99.15, "r²SCAN": 99.29, "PBEsol": 99.62}, "standard_deviation_of_their_initial_state_shifts_in_PBEsol_eV": 0.07, "slope_of_the_layer's_initial_state_shifts_along_z_in_PBEsol_eV_per_nm": 0.03, "part of the line that is screening by the other layers, in the continuum model, eV": 0.02}, {"line": "Si 2p", "layer": "amorphous SiO₂", "inner_atoms": 23, "of_which_a_hole_counts_in_the_mean": 3, "shift_eV": {"HSE06": 4.09, "r²SCAN": 4.21, "PBEsol": 3.82}, "Si 2p binding energy from the valence edge of Si, eV": {"HSE06": 103.24, "r²SCAN": 103.5, "PBEsol": 103.43}, "standard_deviation_of_their_initial_state_shifts_in_PBEsol_eV": 0.13, "slope_of_the_layer's_initial_state_shifts_along_z_in_PBEsol_eV_per_nm": 0.11, "part of the line that is screening by the other layers, in the continuum model, eV": -0.22}, {"line": "O 1s", "layer": "amorphous SiO₂", "inner_atoms": 42, "of_which_a_hole_counts_in_the_mean": 3, "shift_eV": "the zero", "O 1s binding energy from the valence edge of Si, eV": {"HSE06": 532.3, "r²SCAN": 532.63, "PBEsol": 532.79}, "standard_deviation_of_their_initial_state_shifts_in_PBEsol_eV": 0.1, "slope_of_the_layer's_initial_state_shifts_along_z_in_PBEsol_eV_per_nm": 0.11, "part of the line that is screening by the other layers, in the continuum model, eV": -0.22}], "the_same_atoms_in_the_clean_stack": [{"atom": "Si128", "place": "1.2 Å into the Si from interface 1", "bonds_angstrom": {"H133": 1.486, "O181": 1.635, "Si112": 2.328, "Si117": 2.333}, "iao_charge": 0.69, "Si 2p shift, eV": {"HSE06": 0.97, "r²SCAN": 1.02, "PBEsol": 0.87}, "parts_of_PBEsol's_shift_eV": {"initial_state": 0.25, "final_state": 0.62}}, {"atom": "O181", "place": "0.7 Å into the Si from interface 1", "bonds_angstrom": {"Si130": 1.622, "Si128": 1.635}, "bond_angles_degrees": [148], "iao_charge": -0.89, "O 1s shift, eV": {"HSE06": -1.46, "r²SCAN": -1.46, "PBEsol": -1.42}, "parts_of_PBEsol's_shift_eV": {"initial_state": -0.08, "final_state": -1.34}}], "with_the_defect": [{"charge": "+1", "net_spin_moment_mu_B": 0, "Fermi levels at which our DFT code's HSE06 has it lowest of the charges that stayed at the defect, in eV over the valence edge of Si where that layer comes nearest, in a gap of 1.13 eV": [0.0, 0.28], "place": "1.7 Å into the Si from interface 1", "atoms_with_a_hole": [{"atom": "Si128", "which": "0.0 Å from the defect's centre", "place": "1.7 Å into the Si from interface 1", "bonds_angstrom": {"O181": 1.597, "Si112": 2.281, "Si117": 2.283}, "bond_angles_degrees": [111, 113, 128], "iao_charge": 0.84, "size_check_eV": -0.02}, {"atom": "O181", "which": "1.6 Å from the defect's centre", "place": "0.8 Å into the Si from interface 1", "bonds_angstrom": {"Si128": 1.597, "Si130": 1.659}, "bond_angles_degrees": [138], "iao_charge": -0.85, "O 1s shift, eV": {"HSE06": -0.56}, "change_eV": {"HSE06": 0.91}, "size_check_eV": -0.02}], "near_atoms_angstrom": {"Si128": [0.0, 0.0, 0.0], "O181": [0.4, -1.28, 0.86], "Si112": [1.84, 1.01, -0.91], "Si117": [-2.1, -0.15, -0.88], "Si130": [0.94, -2.83, 0.59], "Si107": [-1.33, -2.04, -2.17], "Si101": [2.35, -0.92, -2.19], "Si108": [-2.52, 1.75, -2.12], "Si110": [1.15, 2.91, -2.08], "Si100": [0.5, -1.44, -3.51], "Si123": [3.65, 1.06, 0.57], "Si120": [-0.63, -3.84, -0.85], "Si127": [-3.96, -0.28, 0.56], "Si111": [2.91, -2.68, -0.71], "O256": [3.09, 1.73, 1.94], "O239": [-3.46, -1.05, 1.92], "O197": [1.0, -3.36, 2.12]}, "PBEsol's initial-state changes of the near atoms' lines, with no hole, eV": {"Si128 2p": 1.43, "O181 1s": 1.02, "Si112 2p": 0.74, "Si117 2p": 0.76, "Si130 2p": 0.53, "Si107 2p": 0.54, "Si101 2p": 0.54, "Si108 2p": 0.39, "Si110 2p": 0.38, "Si100 2p": 0.38, "Si123 2p": 0.49, "Si120 2p": 0.35, "Si127 2p": 0.47, "Si111 2p": 0.37, "O256 1s": 0.4, "O239 1s": 0.39, "O197 1s": 0.43}}, {"charge": "0", "net_spin_moment_mu_B": 1, "hirshfeld_spins_in_dft's_HSE06": {"Si128": 0.58}, "Fermi levels at which our DFT code's HSE06 has it lowest of the charges that stayed at the defect, in eV over the valence edge of Si where that layer comes nearest, in a gap of 1.13 eV": [0.28, 1.13], "place": "1.3 Å into the Si from interface 1", "atoms_with_a_hole": [{"atom": "Si128", "which": "0.0 Å from the defect's centre", "place": "1.3 Å into the Si from interface 1", "bonds_angstrom": {"O181": 1.639, "Si112": 2.326, "Si117": 2.331}, "bond_angles_degrees": [104, 105, 113], "iao_charge": 0.54, "size_check_eV": 0.0}, {"atom": "O181", "which": "1.6 Å from the defect's centre", "place": "0.7 Å into the Si from interface 1", "bonds_angstrom": {"Si130": 1.627, "Si128": 1.639}, "bond_angles_degrees": [149], "iao_charge": -0.88, "O 1s shift, eV": {"HSE06": -1.54, "r²SCAN": -1.54, "PBEsol": -1.52}, "parts_of_PBEsol's_shift_eV": {"initial_state": 0.01, "final_state": -1.53}, "change_eV": {"HSE06": -0.08, "r²SCAN": -0.09, "PBEsol": -0.09}, "parts_of_PBEsol's_change_eV": {"initial_state": 0.09, "final_state": -0.18}, "size_check_eV": 0.0}], "near_atoms_angstrom": {"Si128": [0.0, 0.0, 0.0], "O181": [0.45, -1.48, 0.53], "Si112": [1.81, 0.71, -1.27], "Si117": [-1.92, -0.38, -1.26], "Si130": [0.98, -2.99, 0.18], "Si107": [-1.29, -2.25, -2.58], "Si101": [2.41, -1.12, -2.6], "Si123": [3.68, 0.83, 0.12], "Si110": [1.22, 2.64, -2.47], "Si108": [-2.45, 1.49, -2.52], "O256": [3.17, 1.49, 1.52], "Si127": [-3.84, -0.51, 0.08], "O239": [-3.4, -1.28, 1.47], "O197": [1.06, -3.6, 1.69], "Si120": [-0.56, -4.04, -1.26], "Si111": [2.95, -2.9, -1.13], "Si100": [0.56, -1.67, -3.91]}, "PBEsol's initial-state changes of the near atoms' lines, with no hole, eV": {"Si128 2p": 0.13, "O181 1s": 0.09, "Si112 2p": 0.06, "Si117 2p": 0.07, "Si130 2p": 0.03, "Si107 2p": 0.02, "Si101 2p": 0.01, "Si123 2p": 0.0, "Si110 2p": 0.0, "Si108 2p": 0.0, "O256 1s": 0.0, "Si127 2p": 0.0, "O239 1s": 0.0, "O197 1s": 0.03, "Si120 2p": 0.01, "Si111 2p": 0.01, "Si100 2p": 0.0}}], "median minutes for one hole on 32 CPUs, with each functional starting from the last one's orbitals": {"PBEsol": 5.1, "r²SCAN": 6.9, "HSE06": 21.6}, "run_times": ["single points of the ground state in VASP, in PBEsol, then r²SCAN, then HSE06, 3 runs (257 to 258 atoms): 2,143 to 4,175 s each on 32 vCPUs (AMD EPYC, Intel Xeon).", "single points with a core hole in VASP, in PBEsol, then r²SCAN, then HSE06, 11 runs (257 to 258 atoms): 1,188 to 4,047 s each on 32 vCPUs (AMD EPYC, Intel Xeon).", "single points with a core hole in VASP, in PBEsol, then r²SCAN, 2 runs (257 atoms): 1,053 to 1,527 s each on 32 vCPUs (AMD EPYC).", "single points with a core hole and no empty bands in VASP, from PBEsol's ground state, in PBEsol, then r²SCAN (257 atoms): 1,552 s on 32 vCPUs (AMD EPYC)."]}